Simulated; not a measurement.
{"formula": "Ti10Sb7", "space_group": "P-31m", "property": "Mössbauer parameters", "of": {"nucleus": "121Sb"}, "method": {"name": "r²SCAN", "program": "dft", "known_error": "In our tests its isomer shifts missed 16 measured ones by 0.5 mm/s on average, and its quadrupole couplings missed 83 measured ones of various elements, three of them Sb's, by 10% in the median."}, "notes": ["The parameters are for atoms at rest. Velocities are for the γ ray of 37.13 keV. The coupling is eQVzz, for the ground level's tabulated quadrupole moment Q of −543 mb (Stone, IAEA, INDC(NDS)-0833, 2021). A site's number counts its element's sites in the structure's order.", "The isomer shift is against InSb, from the density at the nucleus by a straight line that is fitted to the measured shifts of 16 sites. In our tests that line put InSb itself at +0.47 mm/s, and not at zero. How well it ranks similar crystals hasn't been tested.", "Spin–orbit coupling is left out, which can move the gradients at and beside Sb. In our tests it moved some heavy elements' by next to nothing, and Bi's in Bi₂Se₃ by over half."], "structure": {"cell": {"a": 8.179, "c": 5.547}, "sites": [["Ti", "2c", "1/3", "2/3", 0], ["Ti", "2d", "1/3", "2/3", 0.5], ["Ti", "6k", 0.2684, 0, 0.273], ["Sb", "1a", 0, 0, 0], ["Sb", "6k", 0.3874, 0, 0.752]], "relaxed_in": "r²SCAN", "starting_structure": "a guess, made by putting other elements into another crystal's structure, and relaxing or resizing it with learned potentials"}, "values": {"sites": {"Sb1": {"isomer_shift_mm_per_s": 1.22, "quadrupole_coupling_mm_per_s": 2.18, "Vzz_1e21_V_per_m2": -4.97, "asymmetry": 0, "Vzz_axis": "along c"}, "Sb2": {"isomer_shift_mm_per_s": 1.93, "quadrupole_coupling_mm_per_s": -3.65, "Vzz_1e21_V_per_m2": 8.33, "asymmetry": 0.51, "Vzz_axis": "towards a neighbouring Ti"}}, "mean_isomer_shift_mm_per_s": 1.83}, "ground_state": {"method": "r²SCAN", "program": "dft", "energy_above_hull_meV_per_atom": 0, "magnetic_order": "none"}, "notes_on_the_results": {"notes": ["By Löwdin's projections, Sb1's valence shell holds 1.54 s and 3.77 p electrons, of which the p orbital along the axis of Vzz holds 1.32 electrons, and the two across it 1.22 each on average; Sb2's valence shell holds 1.54 s and 3.80 p electrons, of which the p orbital along the axis of Vzz holds 1.22 electrons, and the two across it 1.29 each on average. These counts move charge from anions to cations, so they compare only between sites with like neighbours, and to about 0.03 electron. In our tests an imbalance of under 0.2 electron followed the gradient poorly. In a few test crystals an s electron was worth about −19 mm/s of shift, and a p electron +1."]}, "run_times": {"this_property": ["r²SCAN single point with electric field gradients, 2 runs (17 atoms): 12 s (324 k-points) and 25 s (768 k-points) on 16 vCPUs (AMD EPYC).", "r²SCAN single point (17 atoms, 324 k-points): 18 s on 16 vCPUs (AMD EPYC).", "Together these used 15 vCPU-minutes."]}}